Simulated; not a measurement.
{"formula": "Hf6PtSb2", "space_group": "P-62m", "property": "orbital make-up of the electronic states", "method": {"name": "r²SCAN, with Löwdin's projections of the states", "program": "our DFT code", "known_error": "In our tests on 61 crystals, our DFT code and VASP agreed within 0.05 eV on a centre and 1 point on a share nine times in ten, but another choice of orbitals often changes a share by 10 to 60% of itself, and typically moves a centre by 0.1 eV, or by 0.3 for an early metal's d and 0.7 for a metal's p."}, "notes": ["Our DFT code projects the states on free atoms' orbitals, made orthogonal by Löwdin's method, and our own script averages over energy, so counts and shares are approximate.", "A shell's centre is the mean energy of the middle 80% of its filled states, over all its element's atoms, and its marks are the means around their 10% and 90% points. Its count includes its share of the bonds, so a formally empty shell has one too.", "Energies are from the Fermi level, and states are counted down to −12 eV, or −17 for Hf 5d, Sb 5s and Sb 5p. A shell may have gaps between its marks, so its centre is a mean and needn't be a level. Weight in a distant band can pull a mark far out, and the centre too.", "Densities of states are of both spins, and are converged to about 5%, except beside narrow peaks and in dips. Those at the Fermi level are averaged over about 0.1 eV, so beside a steep edge they take in its tail.", "The rest of the states lies in shells that aren't named, such as most elements' outer s, or in no orbital, as between the atoms. Most metals' empty p shells aren't projected on, so their neighbours' counts and shares take in part of that weight.", "These states are calculated without spin–orbit coupling, which would split Hf 5d, Pt 5d and Sb 5p."], "structure": {"cell": {"a": 7.765, "c": 3.648}, "sites": [["Hf", "3f", 0.4027, 0, 0], ["Hf", "3g", 0.7485, 0, 0.5], ["Pt", "1a", 0, 0, 0], ["Sb", "2d", "1/3", "2/3", 0.5]], "relaxed_in": "r²SCAN", "starting_structure": "a calculated one, made by putting other elements into a structure from the Materials Project or the Crystallography Open Database and relaxing it with the learned potential PET-OMat"}, "values": {"filled_shells": {"Hf 5d": {"electrons_per_atom": 3.1, "centre_eV": -2.14, "lower_mark_eV": -5.7, "upper_mark_eV": -0.4}, "Pt 5d": {"electrons_per_atom": 8.7, "centre_eV": -4.69, "lower_mark_eV": -5.4, "upper_mark_eV": -3.3}, "Sb 5s": {"electrons_per_atom": 1.4, "centre_eV": -10.65, "lower_mark_eV": -11.5, "upper_mark_eV": -7.6}, "Sb 5p": {"electrons_per_atom": 3.6, "centre_eV": -4.03, "lower_mark_eV": -5.9, "upper_mark_eV": -1.7}}, "states_at_the_fermi_level_per_eV_per_atom": 0.49, "mean_states_per_eV_per_atom_in_ranges_from_the_fermi_level": {"−1.5 to 0 eV": 0.81, "−0.3 to 0 eV": 0.51, "0 to 0.3 eV": 0.51, "0 to 1.5 eV": 0.64}, "shares_at_the_fermi_level_percent": {"Hf 5d": 86, "Pt 5d": 4, "Sb 5p": 2, "the rest": 8}, "states_at_the_fermi_level_per_eV_per_atom_of_its_element": {"Hf 5d": 0.63, "Pt 5d": 0.17, "Sb 5s": 0.006, "Sb 5p": 0.049}}, "ground_state": {"method": "r²SCAN", "program": "our DFT code", "energy_above_hull_meV_per_atom": 0, "magnetic_order": "none"}, "notes_on_the_results": {"notes": ["Within 1.5 eV of the Fermi level the density of states, per eV and atom and averaged over about 0.1 eV, is highest (1.41) at −0.75 eV. It stays above half of that from −1.33 to −0.53 eV. Within 1.5 eV of the Fermi level it is lowest (0.48) at +0.40 eV."]}, "run_times": {"this_property": ["Our DFT code, r²SCAN single point with density of states (9 atoms, 360 k-points, 1,800-point k-mesh for the density of states): 54 s on 16 vCPUs (AMD EPYC)."]}}